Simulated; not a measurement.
{"formula": "KB6", "space_group": "Pm-3m", "property": "relaxed structure and ground state", "method": {"name": "PBEsol", "program": "VASP 6.6.1", "in_general": "The crystal is relaxed with density functional theory in VASP, a plane-wave PAW code, using PBEsol, a GGA functional, with spin. DFT starts from a learned potential's guess (PET-MAD or PET-OMat) where that lies near the starting structure, and from the starting structure too where the guess goes far. A few collinear magnetic orders are tried wherever a moment survives, and the relaxation keeps the starting symmetry unless such an order lowers it. All this is at 0 K, for perfectly ordered crystals, without zero-point energy, spin–orbit coupling, a Hubbard U or long-range dispersion forces. VASP gives the energies, forces and stresses, and our own optimiser moves the atoms and the cell, with the stress corrected for the finite cutoff."}, "structure": {"cell": {"a": 4.199}, "sites": [["K", "1a", 0, 0, 0], ["B", "6f", 0.199, 0.5, 0.5]], "relaxed_in": "PBEsol", "starting_structure": "a calculated one from the Materials Project", "before_relaxation": {"space_group": "Pm-3m", "cell": {"a": 4.212}, "sites": [["K", "1a", 0, 0, 0], ["B", "6f", 0.1989, 0.5, 0.5]]}}, "values": {"volume_Å3_per_atom": 10.57, "density_g_per_cm3": 2.33, "formation_energy_eV_per_atom": -0.008, "band_gap_eV": 0.0, "magnetic_order": "none"}, "notes_on_the_results": {"notes": ["Relaxed KB₆: space group Pm-3m, 7 atoms in the primitive cell, 10.57 Å³ per atom, 2.33 g/cm³", "Neighbours: K has 24 B at 3.08 Å. B has 5 B (1 at 1.67 and 4 at 1.79 Å) and 4 K at 3.08 Å.", "Formation energy: −0.008 eV per atom, from bcc K (space group Im-3m) and α-rhombohedral B (space group R-3m).", "Magnetism: no moments survive from a start with parallel spins.", "Band gap (PBEsol): none, so it is a metal. The density of states at the Fermi level, averaged over about 0.1 eV, is 0.21 per eV per atom."]}, "run_times": {"this_calculation": ["VASP, PBEsol single point, 2 runs (7 atoms): 11 s (686 k-points) and 14 s (54 k-points, spin-polarised, light settings) on 16 vCPUs (AMD EPYC).", "The learned potential PET-OMat, finite-difference Hessian to precondition DFT's relaxation (7 atoms): 13 s on 4 vCPUs (Intel Xeon).", "VASP, PBEsol relaxation (7 atoms, 256 k-points, 3 steps): 27 s on 16 vCPUs (AMD EPYC).", "VASP, PBEsol single point with band energies (7 atoms, 686 k-points, bands at 78 k-points): 19 s on 16 vCPUs (AMD EPYC).", "Together these used 20 vCPU-minutes."]}}